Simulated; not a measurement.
{"formula": "CsMgPuF6", "space_group": "Imma", "property": "magnetic ground state among collinear orders", "method": {"name": "r²SCAN", "program": "dft", "known_error": "On compounds of Ce, Yb and the actinides in our tests, it told rightly whether a magnet has a net moment or is an antiferromagnet in 29 of 41, and gave moments to 30 of 43 that have no magnetic order."}, "notes": ["The moments are spins alone, and a site's is that within a sphere whose radius is about 0.4 of its atom's shortest bond.", "The values with spin–orbit coupling rest on a further run, with no atom moved and the spins started along c. All the others leave it out. A small change in an actinide's spin doesn't show that the coupling matters little.", "A partly filled 5f shell has several states in r²SCAN, and a calculation can end in one that is up to 0.1 eV per atom above the lowest, with another gap and another ranking of the magnetic orders.", "The moments on plutonium are the spins alone, without the orbital moment, which opposes the spin and is usually as large or larger. The real moments on plutonium, and their order, may be quite different, or they may vanish. With five 5f electrons plutonium's real moment is about 1 μB at most, and with six it is zero, so a larger spin here doesn't mean a larger real moment.", "r²SCAN puts the filled 5f levels of plutonium too high and the empty ones too low, so the real gap may be much wider than r²SCAN's, as it was by 1.5 to 2 eV in our tests of three dioxides.", "With spin–orbit coupling a gap in r²SCAN is usually too narrow, so it needn't be nearer the real one than the gap without."], "caution": "Some of these results are doubtful; see the notes after them.", "structure": {"cell": {"a": 7.446, "b": 7.967, "c": 10.242}, "sites": [["Cs", "4e", 0, 0.25, 0.5896], ["Mg", "4c", 0.25, 0.25, 0.25], ["Pu", "4a", 0, 0, 0], ["F", "4e", 0, 0.25, 0.1859], ["F", "4e", 0, 0.25, 0.8874], ["F", "16j", 0.2364, 0.0703, 0.3842]], "relaxed_in": "r²SCAN", "starting_structure": "a calculated one from the Alexandria database"}, "values": {"magnetic_order": "ferromagnetic", "kind_of_order_is_decided_in_this_method": false, "net_moment_μB_per_formula_unit": 5.0, "magnetisation_T": 0.38, "site_moments_μB": {"Pu": 4.41}, "with_spin_orbit": {"sizes_of_spin_moments_μB": {"Pu": 4.26}, "net_spin_moment_μB_per_formula_unit": 4.86}, "without_it_on_the_same_k_points": {"sizes_of_spin_moments_μB": {"Pu": 4.41}, "net_spin_moment_μB_per_formula_unit": 5.0}, "list_of_orders": [{"order": "spins opposed in none of the Pu–Pu pairs at 3.98 Å and all at 6.33 Å", "energy_meV_per_magnetic_atom": -0.2}, {"order": "spins opposed in none of the Pu–Pu pairs at 3.98 Å and half at 6.33 Å", "energy_meV_per_magnetic_atom": -0.2}, {"order": "parallel spins", "energy_meV_per_magnetic_atom": 0}, {"order": "spins opposed in half of the Pu–Pu pairs at 3.98 Å and 3/4 at 6.33 Å", "energy_meV_per_magnetic_atom": 1.0}, {"order": "spins opposed in all of the Pu–Pu pairs at 3.98 Å and none at 6.33 Å", "energy_meV_per_magnetic_atom": 2.0}]}, "ground_state": {"method": "r²SCAN", "program": "dft", "energy_above_hull_meV_per_atom": 49}, "notes_on_the_results": {"notes": ["By their coarse meshes of k-points, the list's energies can be several meV off.", "The magnetic order is undecided, since the lowest states are too close to rank with confidence. One of them has opposed spins and no net moment, and the values are for another.", "This is the lowest state found from eight collinear starts. The list's distances and energies, per Pu, are from rougher runs with fewer k-points, on the structure relaxed from parallel spins. With the full k-points, and relaxed only where that promised a gain, the best other state lies within 0.1 meV per Pu of it. The list leaves out further states, from +1.0 up."]}}